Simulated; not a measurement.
{"formula": "TmFeO3", "space_group": "Pnma", "property": "effective masses", "method": {"name": "r²SCAN+U without spin–orbit coupling or phonons, as the bare bands' conductivity masses, averaged over each edge's carriers at 300 K", "program": "Our DFT code and BoltzTraP2 26.3.1"}, "notes": ["A carrier's mass is the harmonic mean over directions.", "The distance to the next band is the least at one k-point, among the states within 0.1 eV of the edge.", "Real 4f levels, which are left out, can lie within the gap, and then take the place of a band edge.", "The moments are held in their order, which a real crystal may have lost at 300 K. Another order, even of nearly the same energy, can halve or double a heavy mass.", "These masses can depend strongly on the U, and with the same U two codes differed by a quarter in one of our tests. Real carriers in such a crystal may hop as small polarons, which are left out.", "Coordinates of k are in the reciprocal axes of the conventional cell.", "The remaining notes are on the crystal's structure and ground state.", "Tm is calculated as trivalent, with its 4f electrons held in the core, so their moment and levels are left out. Its PAW file is pslibrary's, regenerated with an added f projector that was set by agreement with VASP.", "Tm's empty 4f level may really lie below the conduction band, and narrow the gap.", "In our tests on oxides, the gap in r²SCAN with a U missed measured ones by 0.5 eV on average, and was about as often too wide as too narrow.", "r²SCAN+U can choose the wrong magnetic order, or give one to a crystal that really has none."], "caution": "Some of these results are doubtful; see the notes after them.", "structure": {"cell": {"a": 5.558, "b": 7.574, "c": 5.207}, "sites": [["Tm", "4c", 0.0724, 0.25, 0.4781], ["Fe", "4a", 0, 0, 0], ["O", "4c", 0.4532, 0.25, 0.6227], ["O", "8d", 0.1934, 0.5626, 0.6898]], "relaxed_in": "r²SCAN+U (U = 2.5 eV on Fe)", "starting_structure": "a measured one from the Crystallography Open Database"}, "values": {"electron_mass_mₑ": 3.8, "electron_masses_by_direction_mₑ": {"along a": 2.2, "along c": 5.2, "along b": 7.1}, "electron_density_of_states_mass_mₑ": 3.4, "effective_density_of_conduction_states_at_300_K_per_cm3": 1.6e+20, "conduction_bottom_at": "zone-boundary point k = (0, 0.5, 0.5)", "distance_to_the_next_conduction_band_of_its_spin_eV": 0.0, "hole_mass_mₑ": 3.3, "hole_masses_by_direction_mₑ": {"along a": 2.4, "along c": 2.7, "along b": 7.7}, "hole_density_of_states_mass_mₑ": 5.4, "effective_density_of_valence_states_at_300_K_per_cm3": 3.1e+20, "valence_top_at": "zone-boundary point k = (0, 0.5, 0.5)", "distance_to_the_next_valence_band_of_its_spin_eV": 0.0}, "ground_state": {"method": "r²SCAN+U", "program": "our DFT code", "energy_above_hull_meV_per_atom": 0, "magnetic_order_without_4f_moments": "antiferromagnetic"}, "notes_on_the_results": {"on_the_method": {"known_error": "We have no test on magnets or on bands as narrow as its electrons' and holes', whose masses depend strongly on the functional and the U, and whose real carriers often hop as small polarons."}}, "run_times": {"this_property": ["Our DFT code, r²SCAN+U single point with band energies, 6 runs (20 atoms, 200 k-points, spin-polarised): from 26 s (bands at 36 k-points) to 53 s (bands at 320 k-points) on 16 vCPUs (AMD EPYC), summing to 3.9 min.", "BoltzTraP2, band interpolation and Boltzmann transport (20 atoms, 20 bands, 629 irreducible k-points): 43 s on 4 vCPUs (Intel Xeon).", "Together these used 65 vCPU-minutes."]}}